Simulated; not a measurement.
{"formula": "LaScSe2", "space_group": "R-3m", "property": "band gap", "method": {"name": "HSE06, without phonons or spin–orbit coupling", "program": "dft", "known_error": "In our tests HSE06 closed several narrow gaps, of up to 0.3 eV, and an optical one of 0.75 eV. A zero can also be false where the real crystal has a lower symmetry."}, "notes": ["The calculation keeps the crystal's symmetry, so it could miss a gap that needs orbitals or charges to order, or atoms to pair."], "values": {"band_gap_eV": 0.0}, "structure": {"cell": {"a": 4.023, "c": 20.672}, "sites": [["La", "3a", 0, 0, 0], ["Sc", "3b", 0, 0, 0.5], ["Se", "6c", 0, 0, 0.2383]], "relaxed_in": "r²SCAN", "starting_structure": "a calculated one from the Alexandria database"}, "ground_state": {"method": "r²SCAN", "program": "dft", "energy_above_hull_meV_per_atom": 42, "band_gap_eV": 0.0, "magnetic_order": "none"}, "run_times": {"this_property": ["HSE06 single point with band energies (4 atoms, 196 k-points, bands at 9 k-points): 18 s on 16 vCPUs (AMD EPYC)."]}}